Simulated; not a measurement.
{"formula": "BaPdS2", "space_group": "Cmcm", "property": "lattice thermal conductivity", "of": {"temperature_K": 300}, "method": {"name": "the phonons' Boltzmann equation with three-phonon, four-phonon and isotope scattering, and wave-like tunnelling between branches, on forces from r²SCAN+rVV10", "program": "The DFT code, phono3py 4.13 and FourPhonon 1.3, with our own scripts for the force constants", "known_error": "In our test of r²SCAN near 300 K on 44 crystals that are bonded in three dimensions, it lay typically 13% above single crystals' measured values and 50% above polycrystals', and one in ten was off by a factor of 2."}, "notes": ["The crystal is taken as perfectly ordered, and any mixing of its elements on one kind of site, as in a solid solution, would usually lower the conductivity, and greatly if their masses differ widely.", "The conductivity is a mean over directions, for the perfect lattice as it is at 0 K, whether or not that survives to this temperature.", "The force constants were fitted to the forces in 140 randomly displaced supercells, with Born charges found by perturbation theory with r²SCAN.", "The strongest bonds set the cubic forces' share, which says little of a loosely held atom.", "The carriers' medians are weighted by the heat that each mode carries, and that of the free path needn't be the product of the other two. These medians follow whichever modes still carry the heat, so more scattering can raise them.", "Branches are counted from the lowest at each wavevector.", "The phonons' mesh has 1,386 wavevectors, and a listed mode's share of the heat is that of all its equivalent wavevectors together. The modes nearest Γ also stand for the longer waves that the mesh misses, so their shares, and those of the lowest frequencies, depend on the mesh. The four-phonon rates are sampled at random, so the lifetime and share of a mode that is scattered mostly that way can be far off.", "Tunnelling between branches is in the conductivity, and is left out of the shares of the heat and of the medians.", "The grains' walls are taken to scatter every phonon. The values by axis within one grain have the bulk crystal's tunnelling.", "Wavevectors q are in the reciprocal axes of the conventional cell. After ≡ comes the shortest equivalent one."], "caution": "The crystal's structure or ground state is in some doubt; see the notes after the results.", "values": {"conductivity_W_per_m_K": 2.2, "conductivity_by_axis_W_per_m_K": {"a": 1.9, "b": 1.9, "c": 2.9}, "isotopically_pure_conductivity_W_per_m_K": 2.3, "conductivity_in_100_nm_grains_W_per_m_K": 1.8, "conductivity_by_axis_within_one_100_nm_grain_W_per_m_K": {"a": 1.5, "b": 1.3, "c": 2.6}, "frequency_below_which_heat_is_carried_in_100_nm_grains_cm-1": {"50%": 68, "90%": 165}, "percent_of_heat_by_the_lowest_three_branches_in_100_nm_grains": 42, "lattice_thermal_diffusivity_mm2_per_s": 1.5, "isochoric_heat_capacity_MJ_per_m3_K": 1.52, "heat_carriers": {"median_free_path_nm": 8.7, "median_speed_km_per_s": 2.0, "median_lifetime_ps": 5.1, "percent_of_heat_capacity_that_carries_half_the_heat": 3.7}, "frequency_below_which_heat_is_carried_cm-1": {"50%": 55, "90%": 150}, "percent_of_heat_by_frequency_cm-1": {"0 to 25": 22, "25 to 50": 24, "50 to 75": 19, "75 to 100": 14, "100 to 125": 7, "125 to 150": 4, "150 to 175": 3, "175 to 200": 1, "200 to 225": 1, "over 225": 4}, "percent_of_heat_by_branch": {"1": 12, "2": 19, "3": 22, "4": 4, "5": 5, "6": 4, "7 to 24": 34}, "modes_that_carry_the_most_heat": [{"branch": 3, "at": "q = (0, 1/7, 0)", "equivalent_wavevectors": 2, "frequency_cm-1": 19, "speed_km_per_s": 4.2, "lifetime_ps": 120, "percent_of_heat": 4.7}, {"branch": 3, "at": "q = (1/9, 0, 0)", "equivalent_wavevectors": 2, "frequency_cm-1": 23, "speed_km_per_s": 4.1, "lifetime_ps": 61, "percent_of_heat": 2.9}, {"branch": 2, "at": "q = (1/9, 1/7, 0)", "equivalent_wavevectors": 4, "frequency_cm-1": 16, "speed_km_per_s": 2.2, "lifetime_ps": 85, "percent_of_heat": 1.9}, {"branch": 1, "at": "q = (0, 1/7, 0)", "equivalent_wavevectors": 2, "frequency_cm-1": 8, "speed_km_per_s": 1.7, "lifetime_ps": 230, "percent_of_heat": 1.4}, {"branch": 3, "at": "q = (0, 1/7, 1/11)", "equivalent_wavevectors": 4, "frequency_cm-1": 26, "speed_km_per_s": 3.6, "lifetime_ps": 23, "percent_of_heat": 1.4}, {"branch": 2, "at": "q = (0, 0, 1/11)", "equivalent_wavevectors": 2, "frequency_cm-1": 10, "speed_km_per_s": 1.8, "lifetime_ps": 150, "percent_of_heat": 1.4}, {"branch": 2, "at": "q = (1/9, 0, 0)", "equivalent_wavevectors": 2, "frequency_cm-1": 13, "speed_km_per_s": 2.5, "lifetime_ps": 61, "percent_of_heat": 1.1}, {"branch": 3, "at": "q = (0, 2/7, 1/11)", "equivalent_wavevectors": 4, "frequency_cm-1": 40, "speed_km_per_s": 3.5, "lifetime_ps": 24, "percent_of_heat": 1.1}], "heat_capacity_weighted_anharmonic_linewidth_percent_of_frequency": 2.3, "cubic_forces_at_classical_thermal_displacements_percent_of_harmonic": 21, "four_phonon_percent_of_heat_carrying_phonons_scattering": 18, "tunnelling_percent_of_conductivity": 5}, "structure": {"cell": {"a": 6.782, "b": 10.663, "c": 5.6}, "sites": [["Ba", "4c", 0, 0.3496, 0.25], ["Pd", "4a", 0, 0, 0], ["S", "8g", 0.2374, 0.0965, 0.25]], "relaxed_in": "r²SCAN+rVV10", "starting_structure": "a calculated one from the Materials Project"}, "ground_state": {"method": "r²SCAN+rVV10", "program": "dft", "energy_above_hull_meV_per_atom": 15, "magnetic_order": "none"}, "notes_on_the_results": {"notes": ["The conductivity would be 27% higher without four-phonon scattering, and 4% lower in the relaxation-time approximation.", "Our own correction for the longest sound waves, which phono3py's mesh samples poorly, gives 8% of the conductivity.", "Tunnelling isn't calculated again for the mean values without four-phonon scattering, with one isotope of each element and in grains, but is held at 0.11 W/(m K).", "By the fitted force constants, the lowest optical mode at Γ is 57 cm⁻¹, moving the atoms mostly along a, with 89% of its kinetic energy on Ba and 11% on S; and the lowest mode of the waves that double the cell, at the zone-boundary point q = (1, 0, 0) ≡ (0, 1, 0), is 34 cm⁻¹, moving the atoms mostly along c, with 44% of its kinetic energy on Ba, 39% on Pd and 17% on S. Under 40 cm⁻¹ the fit can be off by tens of cm⁻¹, and can hide a weak instability.", "A separate calculation of its harmonic spectrum, by frozen waves, found no imaginary mode at its own wavevectors.", "The remaining notes are on the crystal's structure and ground state.", "In r²SCAN+rVV10, a gap as narrow as this crystal's is often half the real one, or less."]}, "run_times": {"this_property": ["Drawing of randomly displaced supercells: 2 s on 4 vCPUs (AMD EPYC).", "r²SCAN+rVV10 single point, 144 runs: from 9 s (24 atoms, 24 k-points) to 70 s (40 atoms, 72 k-points) on 16 vCPUs, summing to 48 min.", "r²SCAN DFPT permittivity and Born charges with their ground state (8 atoms, 192 k-points, further k-points of its own for the field's response): 39 s on 16 vCPUs (AMD EPYC).", "phono3py and FourPhonon, phonon Boltzmann transport with three-phonon scattering and randomly sampled four-phonon processes, after a fit of force constants to given forces (8 atoms, 1,386 three-phonon q-points): 5.6 min on 16 vCPUs (Intel Xeon).", "Together these used 14 vCPU-hours."]}}